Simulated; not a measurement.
{"formula": "Tl5BiSe4", "space_group": "C2/m", "property": "spin–orbit splittings at the band edges", "method": {"name": "r²SCAN with spin–orbit coupling", "program": "dft", "known_error": "In our tests on 11 semiconductors with no atom heavier than tellurium, r²SCAN's split-off energies were typically 5% under the measured ones (in Carrier and Wei, arXiv:cond-mat/0403409), while its gaps are usually too narrow, and its spin splittings have had only one test against measurement (Sakano et al., arXiv:1205.3005)."}, "notes": ["The bands, and so the gap, were made self-consistent with spin–orbit coupling, with no atom moved.", "The crystal has an inversion, which with time reversal keeps every level twofold, so no band's spins are split.", "Coordinates of k are in the reciprocal axes of the conventional cell.", "The remaining notes are on the crystal's structure and ground state.", "The ground state's two gaps alone don't show whether spin–orbit coupling has inverted the bands.", "Without spin–orbit coupling, the gap in r²SCAN+rVV10 of a compound of Pb, Bi or Po can be far wider than the real one, as it is in PbTe and Bi₂Te₃.", "With spin–orbit coupling a gap in r²SCAN+rVV10 is usually too narrow, unless the bands are inverted, so it needn't be nearer the real one than the gap without."], "caution": "Some of these results are doubtful; see the notes after them.", "structure": {"cell": {"a": 18.569, "b": 4.309, "c": 8.427, "beta": 114.9}, "sites": [["Tl", "2a", 0, 0, 0], ["Tl", "4i", 0.2918, 0, 0.1843], ["Tl", "4i", 0.3502, 0, 0.7215], ["Bi", "2c", 0, 0, 0.5], ["Se", "4i", 0.1632, 0, 0.5349], ["Se", "4i", 0.4589, 0, 0.2349]], "relaxed_in": "r²SCAN+rVV10", "starting_structure": "a calculated one from the Alexandria database"}, "values": {"r²SCAN_gap_without_the_coupling_eV": 0.5, "r²SCAN_gap_with_the_coupling_eV": 0.34, "valence_top_at": "near k = (0.23, 0, −0.36)", "conduction_bottom_at": "near k = (0.62, 0.41, −0.17)", "valence_spin_splitting_meV": 0, "valence_spin_splitting_coefficient_α_eV_Å": 0, "conduction_spin_splitting_meV": 0, "conduction_spin_splitting_coefficient_α_eV_Å": 0}, "ground_state": {"method": "r²SCAN+rVV10", "program": "dft", "energy_above_hull_meV_per_atom": 26, "magnetic_order": "none"}, "notes_on_the_results": {"notes": ["In so narrow a gap the coupling may have inverted the bands, which this calculation doesn't check.", "Without the coupling, neither edge is a threefold level that lies clear of the other bands, so no split-off energy is given."]}, "run_times": {"this_property": ["r²SCAN single point, 2 runs (10 atoms): 13 s (36 k-points) and 29 s (135 k-points) on 4 vCPUs (Intel Xeon).", "r²SCAN single point with band energies, 2 runs (10 atoms, 80 k-points): 16 s (bands at 54 k-points) and 27 s (bands at 131 k-points) on 16 vCPUs (Intel Xeon).", "r²SCAN single point with band energies (10 atoms, 80 k-points, bands at 10 k-points): 8 s on 4 vCPUs (AMD EPYC).", "r²SCAN+SOC single point with band energies (10 atoms, 60 k-points, with a search for the band edges over many further k-points): 10 s on 16 vCPUs (AMD EPYC).", "Together these used 17 vCPU-minutes."]}}